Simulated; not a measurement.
{"formula": "BaSr3O4", "space_group": "Cmmm", "property": "point defect", "of": {"defect": "K on Ba's site"}, "method": {"name": "HSE06 supercell at one k-point, with the atoms held where r²SCAN left them after a search in PBEsol, and corrected for its size", "program": "VASP 6.6.1, with our DFT code for the band gap and the permittivities, and pydefect 0.10.1 for the correction", "known_error": "Only two deep acceptors' levels were checked, which were 0.06 and 0.13 eV deeper than measured; it binds localised holes less deeply than our study in r²SCAN, by up to 2 eV in the widest gaps."}, "notes": ["Charges from +1 to −1 were calculated, in a supercell of 48 atoms whose images lie 9.8 Å apart. There, at one mean-value k-point, away from Γ, VASP relaxed ten defect structures with PBEsol, and then, with r²SCAN, the best at each charge that the defect held. A relaxation stops, often at its first step in the second functional, once it is predicted to gain under 4 meV more in the first or 8 meV in the second, and that gain is counted. One that runs out of steps may have up to 50 meV left. The size correction (after Kumagai and Oba) uses a static permittivity of 23 to 25 by axis.", "Only the nearest neighbours are listed, so longer bonds may be left out.", "The remaining notes are on the crystal's structure and ground state.", "The gap in r²SCAN is typically 20 to 30% too narrow, by our tests."], "caution": "Some of these results are doubtful; see the notes after them.", "values": {"host_band_gap_eV": 4.17, "stable_charges": [0, -1], "further_charges_may_be_stable": true, "transition_levels": [{"charges": "0/-1", "above_valence_band_eV": null, "below_conduction_band_eV": null}]}, "structure": {"cell": {"a": 7.45, "b": 10.521, "c": 3.715}, "sites": [["Ba", "2a", 0, 0, 0], ["Sr", "2b", 0.5, 0, 0], ["Sr", "4f", 0.25, 0.25, 0.5], ["O", "4h", 0.261, 0, 0.5], ["O", "4i", 0, 0.255, 0]], "relaxed_in": "r²SCAN", "starting_structure": "a calculated one from the Alexandria database"}, "ground_state": {"method": "r²SCAN", "program": "our DFT code", "energy_above_hull_meV_per_atom": 26, "magnetic_order": "none"}, "notes_on_the_results": {"notes": ["VASP then ran HSE06 on two of the defect's structures and on the perfect cell, with the atoms held. Those are the states that were stable in r²SCAN or might become so, and the hybrid hasn't tested any other charge. The valence-band top is the perfect cell's highest level, moved by r²SCAN's step from its k-point to the true top, and the gap of 4.2 eV is HSE06's by our DFT code.", "As the Fermi level rises through the gap, the defect's charge goes from 0 to −1. (0/−1) isn't settled: at a charge of 0, the study in r²SCAN, with self-interaction taken out, traps its hole, and the hybrid binds it less than that study does, and by under 0.6 eV if at all, on a structure from that study. It isn't known whether the defect can turn positive.", "Counting from the valence-band top, the study from r²SCAN's energies, in the same gap, has (0/−1) at 0.65 eV. That study's energy at a charge of 0 isn't plain r²SCAN's, whose self-interaction tends to spread a carrier. The trapped hole's energy is taken from its orbital, as calculated in the same structure without that carrier.", "At a charge of −1, it has 6 O at 2.73 to 2.76 Å, where Ba had 6 O at 2.69 Å.", "With self-interaction taken out, the study in r²SCAN traps a hole 0.65 eV from the valence-band top, at a charge of 0. Methods can differ by half an eV or more on such a carrier, even on one structure.", "These further numbers aren't settled. A state at a charge of 0 isn't counted, since a carrier is bound less than in r²SCAN with its self-interaction taken out. If it is counted, then by HSE06's own states, at 0 and −1, (0/−1) lies 0.17 eV above the valence-band top.", "No starting structure put a second hole into the first one's distortion, so a state with two may lie lower than any here, which would deepen its level or add one.", "HSE06 often makes so wide a gap too narrow, by a few tenths of an eV or, in the widest, by over 2 eV, so levels may lie further from one edge or both than is given, and one just inside the true gap may be missed.", "The remaining notes are on the crystal's structure and ground state.", "Learned potentials relaxed some other structures of this formula and put them higher, and DFT didn't calculate them, so one may still be lower."]}, "run_times": {"this_property": ["Our DFT code, r²SCAN single point (8 atoms, 54 k-points): 6 s on 4 vCPUs (AMD EPYC).", "Our DFT code, HSE06 single point with band energies (8 atoms, 45 k-points, bands at 3 k-points): 23 s on 16 vCPUs (AMD EPYC).", "Our DFT code, r²SCAN single point with band energies (8 atoms, 128 k-points, bands at 4 k-points): 5 s on 4 vCPUs (AMD EPYC).", "Our DFT code, r²SCAN DFPT Γ-point phonons, permittivity and Born charges with their ground state (8 atoms, 54 k-points, further k-points of its own for the field's response): 15 s on 16 vCPUs (AMD EPYC).", "pydefect, finite-size charge corrections, 14 runs: 2 to 3 s each on 4 vCPUs (AMD EPYC), summing to 32 s.", "Its runs, timed or not, include those on the perfect crystal, and the semilocal search for the defect's structures."]}}